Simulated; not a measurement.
{"formula": "Y2Rh6P", "space_group": "Fm-3m", "property": "orbital make-up of the electronic states", "method": {"name": "r²SCAN, with Löwdin's projections of the states", "program": "our DFT code", "known_error": "In our tests on 61 crystals, our DFT code and VASP agreed within 0.05 eV on a centre and 1 point on a share nine times in ten, but another choice of orbitals often changes a share by 10 to 60% of itself, and typically moves a centre by 0.1 eV, or by 0.3 for an early metal's d and 0.7 for a metal's p."}, "notes": ["Our DFT code projects the states on free atoms' orbitals, made orthogonal by Löwdin's method, and our own script averages over energy, so counts and shares are approximate.", "A shell's centre is the mean energy of the middle 80% of its filled states, over all its element's atoms, and its marks are the means around their 10% and 90% points. Its count includes its share of the bonds, so a formally empty shell has one too.", "Energies are from the Fermi level, and states are counted down to −12 eV, or −17 for Y 4d and P 3p. A shell may have gaps between its marks, so its centre is a mean and needn't be a level. Weight in a distant band can pull a mark far out, and the centre too.", "Densities of states are of both spins, and are converged to about 5%, except beside narrow peaks and in dips. Those at the Fermi level are averaged over about 0.1 eV, so beside a steep edge they take in its tail.", "The rest of the states lies in shells that aren't named, such as most elements' outer s, or in no orbital, as between the atoms. Most metals' empty p shells aren't projected on, so their neighbours' counts and shares take in part of that weight.", "The d shell of Y is wide enough to take in part of the neighbours' states, so its weight in the filled states and at the Fermi level can be too high."], "structure": {"cell": {"a": 8.356}, "sites": [["Y", "8c", 0.25, 0.25, 0.25], ["Rh", "24e", 0.2665, 0, 0], ["P", "4a", 0, 0, 0]], "relaxed_in": "r²SCAN", "starting_structure": "a calculated one from the Alexandria database"}, "values": {"filled_shells": {"Y 4d": {"electrons_per_atom": 2.0, "centre_eV": -2.56, "lower_mark_eV": -4.7, "upper_mark_eV": -0.7}, "Rh 4d": {"electrons_per_atom": 8.3, "centre_eV": -2.48, "lower_mark_eV": -4.4, "upper_mark_eV": -0.8}, "P 3p": {"electrons_per_atom": 3.2, "centre_eV": -5.72, "lower_mark_eV": -6.7, "upper_mark_eV": -1.9}}, "states_at_the_fermi_level_per_eV_per_atom": 0.87, "mean_states_per_eV_per_atom_in_ranges_from_the_fermi_level": {"−1.5 to 0 eV": 1.18, "−0.3 to 0 eV": 0.76, "0 to 0.3 eV": 0.84, "0 to 1.5 eV": 0.36}, "shares_at_the_fermi_level_percent": {"Rh 4d": 87, "Y 4d": 5, "P 3p": 2, "the rest": 6}, "states_at_the_fermi_level_per_eV_per_atom_of_its_element": {"Y 4d": 0.18, "Rh 4d": 1.14, "P 3p": 0.14}}, "ground_state": {"method": "r²SCAN", "program": "our DFT code", "energy_above_hull_meV_per_atom": 0, "magnetic_order": "none"}, "notes_on_the_results": {"notes": ["Within 1.5 eV of the Fermi level the density of states, per eV and atom and averaged over about 0.1 eV, is highest (2.78) at −1.30 eV. It stays above half of that from −1.48 to −1.12 eV. Within 1.5 eV of the Fermi level it is lowest (0.031) at +0.95 eV."]}, "run_times": {"this_property": ["Our DFT code, r²SCAN single point with density of states (9 atoms, 8×8×8 k-mesh, 14×14×14 k-mesh for the density of states): 27 s on 4 vCPUs (AMD EPYC)."]}}